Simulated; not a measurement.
{"formula": "TlAg3ZrSe4", "space_group": "P-43m", "property": "effective masses", "method": {"name": "r²SCAN+rVV10 without spin–orbit coupling or phonons, as the bare bands' conductivity masses, averaged over each edge's carriers at 300 K", "program": "The DFT code and BoltzTraP2 26.3.1", "known_error": "In our tests against HSE06 with spin–orbit coupling, r²SCAN's mean masses were 8% off for the electrons of 12 semiconductors and 13% off for the holes of nine, which were mostly too light."}, "notes": ["The distance to the next band is the least at one k-point, among the states within 0.1 eV of the edge.", "Spin–orbit coupling on its heavy atoms can change the masses markedly.", "Spin–orbit coupling splits a degenerate valence top, and in our tests on nine cubic crystals made the holes' density-of-states mass 1.8 times lighter.", "The remaining notes are on the crystal's structure and ground state.", "r²SCAN+rVV10 puts Cu's and Ag's filled d levels too high, so such a compound's gap is typically 0.6 to 1.1 eV too narrow, and can close."], "values": {"electron_mass_mₑ": 0.64, "electron_density_of_states_mass_mₑ": 1.3, "effective_density_of_conduction_states_at_300_K_per_cm3": 3.7e+19, "conduction_bottom_at": "X", "distance_to_the_next_conduction_band_eV": 0.68, "hole_mass_mₑ": 0.84, "hole_density_of_states_mass_mₑ": 2.3, "effective_density_of_valence_states_at_300_K_per_cm3": 8.9e+19, "valence_top_at": "R", "distance_to_the_next_valence_band_eV": 0.0}, "structure": {"cell": {"a": 6.428}, "sites": [["Tl", "1a", 0, 0, 0], ["Ag", "3c", 0, 0.5, 0.5], ["Zr", "1b", 0.5, 0.5, 0.5], ["Se", "4e", 0.2724, 0.2724, 0.2724]], "relaxed_in": "r²SCAN+rVV10", "starting_structure": "a calculated one from the Open Quantum Materials Database"}, "ground_state": {"method": "r²SCAN+rVV10", "program": "dft", "energy_above_hull_meV_per_atom": 101, "magnetic_order": "none"}, "notes_on_the_results": {"notes": ["Three bands meet at the valence top, to within 5 meV."]}, "run_times": {"this_property": ["r²SCAN+rVV10 single point with band energies, 2 runs (9 atoms, 32 k-points): 15 s (bands at 19 k-points) and 23 s (bands at 52 k-points) on 4 vCPUs (Intel Xeon).", "r²SCAN+rVV10 single point with band energies, 4 runs (9 atoms, 32 k-points): from 7 s (bands at 106 k-points) to 99 s (bands at 320 k-points) on 16 vCPUs, summing to 2.2 min.", "BoltzTraP2, band interpolation and Boltzmann transport (9 atoms, 4 bands, 317 irreducible k-points): 6 s on 4 vCPUs (AMD EPYC).", "Together these used 39 vCPU-minutes."]}}